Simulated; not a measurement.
{"formula": "NaCoHP2O7", "space_group": "P1", "property": "altermagnetism and spin splitting", "method": {"name": "r²SCAN+U (U = 2.3 eV on Co)", "program": "dft", "known_error": "Its classing of a given order agreed with a second analysis for all 137 antiferromagnets in our tests, so it is as sure as the calculated order and structure."}, "notes": ["The remaining notes are on the crystal's structure and ground state.", "The crystal's structure is within 0.1 Å of space group P-1.", "In our tests on oxides, the gap in r²SCAN with a U missed measured ones by 0.5 eV on average, and was about as often too wide as too narrow.", "r²SCAN+U can choose the wrong magnetic order, or give one to a crystal that really has none."], "caution": "The crystal's structure or ground state is in some doubt; see the notes after the results.", "structure": {"cell": {"a": 6.521, "b": 6.515, "c": 6.646, "alpha": 84.17, "beta": 66.75, "gamma": 87.57}, "sites": [["Na", "1a", 0, 0, 0], ["Na", "1a", 0.376, 0.6792, 0.5183], ["Co", "1a", -0.0286, 0.4895, 0.3727], ["Co", "1a", 0.4058, 0.1949, 0.1469], ["H", "1a", 0.1141, 0.6296, 0.9586], ["H", "1a", 0.2635, 0.0506, 0.561], ["P", "1a", -0.0508, -0.0177, 0.4809], ["P", "1a", 0.4308, 0.6997, 0.0364], ["P", "1a", 0.5236, 0.2189, 0.6251], ["P", "1a", 0.8557, 0.4614, 0.8926], ["O", "1a", -0.0378, 0.5492, 0.0409], ["O", "1a", 0.0269, 0.4559, 0.6621], ["O", "1a", 0.0539, 0.17, 0.3159], ["O", "1a", 0.0707, 0.9296, 0.6331], ["O", "1a", 0.3079, 0.7509, 0.8853], ["O", "1a", 0.3258, 0.5129, 0.2034], ["O", "1a", 0.3536, 0.226, 0.856], ["O", "1a", 0.4156, 0.1309, 0.4783], ["O", "1a", 0.4595, 0.8767, 0.1528], ["O", "1a", 0.6392, 0.4175, 0.5073], ["O", "1a", 0.6753, 0.6283, 0.878], ["O", "1a", 0.7039, 0.0516, 0.6388], ["O", "1a", 0.7403, 0.2625, 0.0092], ["O", "1a", 0.9223, 0.8059, 0.3625]], "relaxed_in": "r²SCAN+U (U = 2.3 eV on Co)", "starting_structure": "a calculated one from the Materials Project"}, "values": {"is_altermagnet": false, "largest_spin_moment_within_a_sphere_μB": 2.64}, "ground_state": {"method": "r²SCAN+U", "program": "dft", "energy_above_hull_meV_per_atom": 0, "magnetic_order": "antiferromagnetic"}, "notes_on_the_results": {"notes": ["In the calculated order, spins are parallel out to 5.01 Å, and opposed in all of the Co1–Co2 pairs at 5.23 Å and in all at 5.27 Å. An element's sites are numbered as they come in the structure. The real crystal's pattern can be another.", "It isn't an altermagnet, since a translation takes one spin's atoms to the other's, which makes the two spins' bands the same at every k-point. None of the orders that were searched is one.", "The remaining notes are on the crystal's structure and ground state.", "The crystal's relaxation moved far from the starting structure."]}}